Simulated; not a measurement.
{"formula": "MgHg2Cd2Se5", "space_group": "I-4m2", "property": "Seebeck coefficient against doping and temperature", "of": {"carriers": "holes"}, "method": {"name": "Boltzmann equation at a constant relaxation time, on r²SCAN's bands with spin–orbit coupling and without rVV10", "program": "The DFT code and BoltzTraP2 26.3.1", "known_error": "In our tests on 18 doped crystals with gaps under 1 eV in r²SCAN, it missed 76 measured coefficients by 24 μV/K in the median, and nine in ten by under 100. Our checks add no k-points between the lines that a note describes, so a value can occasionally be off by several times what they show, above all where many bands cross near an edge, as in a supercell."}, "notes": ["The undoped values hang on the gap, and the coefficient above all on the assumption that electrons and holes have the same relaxation time. At 300 K they hold only for a perfect crystal, since a real one's defects can outnumber so few carriers.", "Each mass is that of one parabolic band with as many holes and the same conductivity or Seebeck coefficient. Those are of the holes alone, and count the undoped crystal's own among them.", "The values without an axis are for grains of all orientations side by side.", "While one sign of carrier conducts, the coefficient depends on how the relaxation time changes with energy, and not on its length. The second set of values has scattering in proportion to the density of states, which in doped crystals missed measurements by more, nearly always falling short, and sometimes had the wrong sign.", "The highest power factor is sought among the dopings of 10¹⁷ to 10²¹ per cm³ that give the coefficient the carriers' own sign, and leave the Fermi level within 0.5 eV of the gap.", "Doping only moves the Fermi level in the static crystal's bands, which is crude at 10²¹ per cm³. Phonon drag and polarons are left out, and whether the crystal can be so doped or so heated isn't calculated.", "The remaining notes are on the crystal's structure and ground state.", "Without spin–orbit coupling, a narrow gap in r²SCAN+rVV10 of a compound of Sb, Te, Hg or Tl can be too wide as well as too narrow."], "caution": "Some of these results are doubtful; see the notes after them.", "values": {"net_doping_per_cm3": [1e+18, 1e+19, 1e+20, 1e+21], "seebeck_coefficient_microvolt_per_K": {"300 K": [507, 316, 155, 39], "600 K": [379, 421, 235, 81], "900 K": [-168, 328, 285, 118]}, "seebeck_coefficient_with_scattering_by_density_of_states_microvolt_per_K": {"300 K": [392, 207, 94, 23], "600 K": [-443, 212, 170, 45], "900 K": [-253, -320, 143, 69]}, "seebeck_coefficient_by_axis_microvolt_per_K": {"a": {"300 K": [513, 322, 160, 37], "600 K": [432, 425, 238, 78], "900 K": [-125, 361, 285, 114]}, "c": {"300 K": [457, 262, 84, 90], "600 K": [-76, 354, 190, 150], "900 K": [-297, -21, 284, 174]}}, "conductivity_over_relaxation_time_1e18_per_ohm_m_s": {"300 K": [0.03, 0.29, 2.6, 22], "600 K": [0.032, 0.25, 2.4, 22], "900 K": [0.27, 0.29, 2.3, 21]}, "conductivity_over_relaxation_time_by_axis_1e18_per_ohm_m_s": {"a": {"300 K": [0.041, 0.4, 3.6, 32], "600 K": [0.044, 0.36, 3.5, 31], "900 K": [0.3, 0.39, 3.3, 30]}, "c": {"300 K": [0.0086, 0.081, 0.51, 2.3], "600 K": [0.01, 0.044, 0.35, 2.9], "900 K": [0.2, 0.076, 0.33, 3.4]}}, "undoped_seebeck_coefficient_microvolt_per_K": {"300 K": -646, "600 K": -322, "900 K": -215}, "undoped_seebeck_coefficient_with_scattering_by_density_of_states_microvolt_per_K": {"300 K": -748, "600 K": -354, "900 K": -227}, "undoped_seebeck_coefficient_by_axis_microvolt_per_K": {"a": {"300 K": -604, "600 K": -292, "900 K": -189}, "c": {"300 K": -755, "600 K": -404, "900 K": -286}}, "undoped_conductivity_over_relaxation_time_1e18_per_ohm_m_s": {"300 K": 0.00019, "600 K": 0.046, "900 K": 0.34}, "undoped_conductivity_over_relaxation_time_by_axis_1e18_per_ohm_m_s": {"a": {"300 K": 0.00021, "600 K": 0.05, "900 K": 0.37}, "c": {"300 K": 0.00016, "600 K": 0.038, "900 K": 0.27}}, "undoped_carriers_of_each_sign_per_cm3": {"300 K": 520000000000000.0, "600 K": 1.5e+17, "900 K": 1.4e+18}, "fermi_level_below_the_valence_band_top_eV": {"300 K": [-0.08, -0.02, 0.06, 0.26], "600 K": [-0.23, -0.11, 0.02, 0.25], "900 K": [-0.35, -0.22, -0.04, 0.23]}, "conductivity_mass_in_electron_masses": {"300 K": [0.94, 0.97, 1.1, 1.3], "600 K": [1.1, 1.1, 1.2, 1.3], "900 K": [1.2, 1.2, 1.2, 1.3]}, "seebeck_mass_in_electron_masses": {"300 K": [1.1, 1.2, 1.4, 1.3], "600 K": [1.4, 1.4, 1.4, 1.4], "900 K": [1.4, 1.4, 1.4, 1.5]}, "highest_power_factor_over_relaxation_time_1e10_W_per_m_K2_s": {"300 K": 6.4, "600 K": 17, "900 K": 29}, "doping_at_that_power_factor_per_cm3": {"300 K": 2e+20, "600 K": 4e+20, "900 K": 7e+20}, "seebeck_coefficient_at_that_power_factor_microvolt_per_K": {"300 K": 122, "600 K": 142, "900 K": 139}, "gap_of_these_bands_eV": 0.45}, "structure": {"cell": {"a": 4.307, "c": 30.334}, "sites": [["Mg", "2a", 0, 0, 0], ["Hg", "4e", 0, 0, 0.1987], ["Cd", "4e", 0, 0, 0.403], ["Se", "2c", 0, 0.5, 0.25], ["Se", "4f", 0, 0.5, 0.0463], ["Se", "4f", 0, 0.5, 0.6473]], "relaxed_in": "r²SCAN+rVV10", "starting_structure": "a calculated one, made by putting other elements into a structure from the Materials Project or the Crystallography Open Database and relaxing it with the learned potential PET-OMat"}, "ground_state": {"method": "r²SCAN+rVV10", "program": "dft", "energy_above_hull_meV_per_atom": 19, "magnetic_order": "none"}, "notes_on_the_results": {"notes": ["The undoped crystal's own electrons and holes change the coefficient by 10 μV/K or more up to 10¹⁸ per cm³ at 600 K and up to 10¹⁹ at 900 K, and the second set's often at heavier doping and lower temperature too. Those values, of which some even have their sign reversed, hang on the gap, and on giving electrons and holes the same relaxation time. r²SCAN usually makes a gap too narrow. HSE06 gives these bands a gap of 0.87 eV.", "The bands have a gap of 0.45 eV, against a gap of 0.54 eV without spin–orbit coupling.", "The sums count the calculated bands' states within 1.2 eV of the band edges, with BoltzTraP2's limit on the Fermi function's argument (fd._FD_XMAX) set to 60. For the second set, our script finds the mean squared velocity at each energy in bins of 0.005 meV, on up to eight randomly shifted k-meshes.", "BoltzTraP2 interpolated the bands from 345 k-points that symmetry leaves distinct, and misses further points near the edges by about 1 meV. The crystal's lattice planes lie up to 15.2 Å apart, so each k-point near a band edge was put on a line of 16 across the zone, at right angles to those planes. As a check, the sums were repeated with lines of half as many, and with a Fourier series that is smoother from one line to the next, each time with other random shifts. That changes the given tables of Seebeck coefficients and conductivities by 3% or less, with a coefficient's size taken as at least 86 μV/K and at most 500."]}, "run_times": {"this_property": ["r²SCAN single point, 2 runs (10 atoms): 12 s (49 k-points) and 21 s (144 k-points) on 4 vCPUs (AMD EPYC).", "r²SCAN single point with band energies, 2 runs (10 atoms, 81 k-points): 17 s (bands at 7 k-points) and 35 s (bands at 62 k-points) on 4 vCPUs (AMD EPYC).", "r²SCAN+SOC single point with band energies, 5 runs (10 atoms, 81 k-points): from 22 s (bands at 15 k-points) to 6.7 min (bands at 234 k-points) on 16 vCPUs, summing to 9.4 min.", "BoltzTraP2, band interpolation and Boltzmann transport, 3 runs (10 atoms, 14 bands): from 15 s to 25 s (both of those: 345 irreducible k-points) on 4 vCPUs (AMD EPYC), summing to 57 s.", "Together these used 2.7 vCPU-hours."]}}